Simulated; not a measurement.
{"formula": "Bi4O3(BO3)2", "space_group": "P2_1/c", "property": "relaxed structure and ground state", "method": {"name": "PBEsol", "program": "dft", "in_general": "The crystal is relaxed with density functional theory in a plane-wave PAW code, using PBEsol, a GGA functional, with spin. DFT starts from a learned potential's guess (PET-MAD or PET-OMat) where that lies near the starting structure, and from the starting structure too where the guess goes far. A few collinear magnetic orders are tried wherever a moment survives, and the relaxation keeps the starting symmetry unless such an order lowers it. All this is at 0 K, for perfectly ordered crystals, without zero-point energy, spin–orbit coupling, a Hubbard U or long-range dispersion forces.", "caveats": ["Spin–orbit coupling, which is left out, may narrow this gap. In our tests on 266 insulators with bismuth, pooled over methods from PBE and r²SCAN to hybrids and G₀W₀, it took 0.45 eV off the gap in the median, and up to 1.7."]}, "structure": {"cell": {"a": 11.146, "b": 6.541, "c": 11.073, "beta": 90.63}, "sites": [["Bi", "4e", 0.0016, 0.0724, 0.1598], ["Bi", "4e", 0.156, 0.5563, 0.0201], ["Bi", "4e", 0.3045, 0.0435, 0.9916], ["Bi", "4e", 0.49, 0.018, 0.3467], ["B", "4e", 0.2495, 0.2326, 0.7658], ["B", "4e", 0.2769, 0.7466, 0.2456], ["O", "4e", 0.0021, 0.5953, 0.8897], ["O", "4e", 0.1149, 0.6046, 0.5059], ["O", "4e", 0.1624, 0.6761, 0.2212], ["O", "4e", 0.1742, 0.2257, 0.8658], ["O", "4e", 0.2095, 0.1876, 0.1575], ["O", "4e", 0.3138, 0.7074, 0.8618], ["O", "4e", 0.3548, 0.733, 0.6487], ["O", "4e", 0.3639, 0.1596, 0.7835], ["O", "4e", 0.4208, 0.1578, 0.514]], "relaxed_in": "PBEsol", "starting_structure": "a measured one from the Crystallography Open Database", "before_relaxation": {"space_group": "P2_1/c", "cell": {"a": 11.107, "b": 6.627, "c": 11.044, "beta": 91.04}, "sites": [["Bi", "4e", 0.0022, 0.0768, 0.1592], ["Bi", "4e", 0.157, 0.5622, 0.0187], ["Bi", "4e", 0.3053, 0.0476, 0.9915], ["Bi", "4e", 0.492, 0.0177, 0.3469], ["B", "4e", 0.2514, 0.2352, 0.7668], ["B", "4e", 0.2712, 0.742, 0.2476], ["O", "4e", 0.0024, 0.6053, 0.8942], ["O", "4e", 0.1194, 0.6055, 0.502], ["O", "4e", 0.16, 0.6795, 0.2197], ["O", "4e", 0.1788, 0.2291, 0.8674], ["O", "4e", 0.2108, 0.1861, 0.1593], ["O", "4e", 0.3112, 0.7092, 0.8597], ["O", "4e", 0.353, 0.7461, 0.6465], ["O", "4e", 0.3642, 0.1565, 0.7818], ["O", "4e", 0.4203, 0.1528, 0.5125]]}}, "values": {"volume_Å3_per_atom": 13.45, "density_g_per_cm3": 8.24, "formation_energy_eV_per_atom": -1.706, "band_gap_eV": 2.85, "least_direct_gap_eV": 2.85, "magnetic_order": "none"}, "measured": ["Measured at an unlisted temperature: a = 11.107 Å, b = 6.627 Å, c = 11.044 Å and β = 91.04° (Hyman and Perloff, Acta Crystallographica B, 1972; COD 2105402). The relaxed volume is 0.7% smaller. In the measured cell, the relaxed fractional coordinates put every atom within 0.10 Å of its measured place."], "notes_on_the_results": {"notes": ["Relaxed Bi₄O₃(BO₃)₂: space group P2_1/c, 60 atoms in the primitive cell, 13.45 Å³ per atom, 8.24 g/cm³", "Neighbours: Bi1 has 7 O (5 at 2.24 to 2.44 and 2 at 2.77 to 2.78 Å) [2 more O at 3.22 to 3.25 Å]. Bi2 has 8 O (4 at 2.24 to 2.36 and 4 at 2.68 to 2.96 Å) [1 more O at 3.27 Å]. Bi3 has 7 O at 2.33 to 2.63 Å. Bi4 has 6 O at 2.16 to 2.62 Å [1 more O at 3.11 Å]. B1 and B2 have 3 O at 1.37 to 1.40 Å. O1 has 4 Bi (2 at 2.24, 1 at 2.26 and 1 at 2.77 Å). O2 has 4 Bi at 2.25 to 2.43 Å. O3 has 1 B at 1.38 Å and 2 Bi at 2.36 Å. O4 has 1 B at 1.40 Å and 3 Bi (1 at 2.33, 1 at 2.77 and 1 at 2.78 Å). O5 and O7 have 1 B at 1.38 to 1.39 Å and 3 Bi (2 at 2.33 to 2.57 and 1 at 2.91 to 2.96 Å). O6 and O8 have 1 B at 1.37 to 1.38 Å and 3 Bi at 2.46 to 2.68 Å. O9 has 3 Bi (1 at 2.16, 1 at 2.21 and 1 at 2.36 Å). The shortest Bi–B distance is 2.85 Å and Bi–Bi 3.41 Å.", "Formation energy: −1.706 eV per atom, from rhombohedral Bi (space group R-3m), α-rhombohedral B (space group R-3m) and O₂ molecules.", "Magnetism: no moments survive from a start with parallel spins.", "Band gap (PBEsol): 2.85 eV, direct, at Γ. Spin–orbit coupling, which is left out, may narrow this gap. In our tests on 266 insulators with bismuth, pooled over methods from PBE and r²SCAN to hybrids and G₀W₀, it took 0.45 eV off the gap in the median, and up to 1.7."]}, "run_times": {"this_calculation": ["The learned potential PET-MAD, first guess at the structure, which DFT may not use (60 atoms): 16 s on 4 vCPUs (AMD EPYC).", "PBEsol single point, 2 runs (60 atoms): 18 s (54 k-points) and 19 s (12 k-points, spin-polarised) on 16 vCPUs.", "PBEsol relaxation (60 atoms, 12 k-points, 9 steps): 25 s on 16 vCPUs (Intel Xeon).", "PBEsol single point with band energies, 3 runs (60 atoms, 12 k-points): from 13 s (bands at 5 k-points) to 40 s (bands at 10 k-points) on 16 vCPUs, summing to 92 s.", "Together these used 42 vCPU-minutes."]}}